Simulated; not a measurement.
{"formula": "Tl3Ce2CrSe6", "space_group": "C2/m", "property": "Bader charges", "method": {"name": "r²SCAN+rVV10, with Bader's analysis of the density", "program": "our DFT code", "known_error": "In our tests on over 100 crystals, our DFT code's and VASP's mean charges of an element differed by 0.01 e in the median, and by about 0.3 e at most, in perchlorates, where our DFT code's match a calculation with all the electrons."}, "notes": ["A Bader charge is not an oxidation state: in a salt it's usually smaller, and in an alloy it also counts how the atoms share the space.", "Our own script averages the atoms' charges, and gives any maximum of the density on a bond between two like atoms of a non-metal or metalloid to those atoms.", "Electrons between the atoms, as in an electride, count as an atom's unless the density has a maximum there.", "The values leave out spin–orbit coupling.", "The remaining notes are on the crystal's structure and ground state.", "r²SCAN leaves the 4f electron of trivalent Ce at the Fermi level, which can make an insulator a metal. A partly filled 4f shell has several states in r²SCAN, and a calculation can end in one that is up to 0.1 eV per atom above the lowest.", "Without a U, r²SCAN+rVV10 can turn an insulating sulfide or selenide with moments into a metal, as r²SCAN did GaV₄S₈ in our tests, though most such metals had no gap in HSE06 either.", "r²SCAN+rVV10 can give a metal moments that are too large, or that the real one lacks, and can choose the wrong order."], "caution": "The crystal's structure or ground state is in some doubt; see the notes after the results.", "values": {"mean_charges_e": {"Tl": 0.54, "Ce": 1.79, "Cr": 1.28, "Se": -1.08}, "mean_basin_volumes_Å3": {"Tl": 30.7, "Ce": 21.1, "Cr": 11.8, "Se": 32.1}}, "structure": {"cell": {"a": 7.191, "b": 12.387, "c": 7.97, "beta": 107.31}, "sites": [["Tl", "2a", 0, 0, 0], ["Tl", "4g", 0, 0.3233, 0], ["Ce", "4h", 0, 0.1653, 0.5], ["Cr", "2d", 0, 0.5, 0.5], ["Se", "4i", 0.2697, 0, 0.7132], ["Se", "8j", 0.215, 0.3505, 0.6981]], "relaxed_in": "r²SCAN+rVV10", "starting_structure": "a calculated one from the Alexandria database"}, "ground_state": {"method": "r²SCAN+rVV10", "program": "our DFT code", "energy_above_hull_meV_per_atom": 61, "magnetic_order": "ferromagnetic", "kind_of_order_is_decided_in_this_method": false}, "notes_on_the_results": {"notes": ["The remaining notes are on the crystal's structure and ground state.", "The magnetic order is undecided, since the lowest states are too close to rank with confidence."]}, "run_times": {"this_property": ["Our DFT code, r²SCAN+rVV10 single point with Bader charges (12 atoms, 320 k-points, spin-polarised): 2.5 min on 16 vCPUs (Intel Xeon)."]}}